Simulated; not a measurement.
{"formula": "RbFeCrS3", "space_group": "P2_1/m", "property": "Bader charges", "method": {"name": "r²SCAN, with Bader's analysis of the density", "program": "our DFT code", "known_error": "In our tests on over 100 crystals, our DFT code's and VASP's mean charges of an element differed by 0.01 e in the median, and by about 0.3 e at most, in perchlorates, where our DFT code's match a calculation with all the electrons."}, "notes": ["Sites are numbered by element in the order of the structure's list, and are given only where an element's atoms differ by 0.05 e or more.", "A Bader charge is not an oxidation state: in a salt it's usually smaller, and in an alloy it also counts how the atoms share the space.", "Our own script averages the atoms' charges, and gives any maximum of the density on a bond between two like atoms of a non-metal or metalloid to those atoms.", "Electrons between the atoms, as in an electride, count as an atom's unless the density has a maximum there.", "The remaining notes are on the crystal's structure and ground state.", "r²SCAN can give a metal moments that are too large, or that the real one lacks, and can choose the wrong order.", "r²SCAN puts the magnetic metals Cr, Fe and Co too low in energy beside many of their compounds, so this crystal's energy above the hull may be too high."], "caution": "The crystal's structure or ground state is in some doubt; see the notes after the results.", "structure": {"cell": {"a": 8.509, "b": 3.643, "c": 9.359, "beta": 114.75}, "sites": [["Rb", "2e", 0.232, 0.25, 0.2474], ["Fe", "2e", 0.0828, 0.25, 0.6001], ["Cr", "2e", 0.6696, 0.25, 0.1468], ["S", "2e", 0.1347, 0.25, 0.8562], ["S", "2e", 0.5233, 0.25, 0.868], ["S", "2e", 0.771, 0.25, 0.4419]], "relaxed_in": "r²SCAN", "starting_structure": "a calculated one from the Alexandria database"}, "values": {"mean_charges_e": {"Rb": 0.83, "Fe": 0.9, "Cr": 1.39, "S": -1.04}, "charges_of_unlike_sites_e": {"S1": -1.08, "S2": -0.97, "S3": -1.08}, "mean_basin_volumes_Å3": {"Rb": 27.0, "Fe": 11.7, "Cr": 9.9, "S": 27.2}}, "ground_state": {"method": "r²SCAN", "program": "our DFT code", "energy_above_hull_meV_per_atom": 14, "magnetic_order": "ferrimagnetic", "kind_of_order_is_decided_in_this_method": false}, "notes_on_the_results": {"notes": ["The remaining notes are on the crystal's structure and ground state.", "The magnetic order is undecided, since the lowest states are too close to rank with confidence.", "The ground state's bands, in r²SCAN, touch or overlap only slightly, and that functional can close a real gap."]}, "run_times": {"this_property": ["Our DFT code, r²SCAN single point with Bader charges (12 atoms, 350 k-points, spin-polarised): 1.7 min on 16 vCPUs (Intel Xeon)."]}}